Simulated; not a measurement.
{"material": "Fd-3m ZrW₂(111) on P6₃/mmc Ti₂AlC(0001)", "family": "joints between two conductors", "design": {"substrate": "Ti2AlC", "film": "ZrW2", "fit": 1}, "method": "One abrupt interface between two stoichiometric slabs in vacuum, at 0 K, with the film strained to the substrate. Indices are on the axes of each space group's standard setting. Each crystal was relaxed beforehand in r²SCAN+rVV10 in VASP. The learned potential PET-MAD ranked its faces and endings, and with D3 chose the arrangement, and but for magnetic metals and some other magnets set the film's thinning and inner displacements and each slab's far face, which DFT holds as they are. r²SCAN+rVV10 in our DFT code (PAW, 480 eV, dipole correction) relaxed up to 6 Å on each side of the interface, and the same atoms of each slab alone, for up to three pairs of endings. The values are those of the pair with the highest work of separation less the cost of its two cuts, which is the potential's less what the bare slabs gain in DFT.", "check_against_measurements": {"summary": "The works were compared with published values for 30 pairs. The 6 pairs of solid elements, whose values rest on estimated surface energies, were 0.27 J/m² off (root mean square), but the 24 of a metal on a carbide, nitride or boride, mostly measured as liquid drops and then raised by 28% (the median by which the solid metals' calculated surface energies exceed their liquids' measured surface tensions), were 1.3 J/m² too high on average, and their differences hardly beat predicting none (1.15 against 1.26 J/m²). The work functions of 41 faces, nearly all of elements, were 0.31 eV off, and 0.11 eV too low on average. Works between other compounds, and the distance, are unchecked. About a fifth of the library was added after this comparison: most of its magnets, ordered alloys and semimetals, every crystal of over 24 atoms, and those with Pr, Nd or a noble gas.", "properties": {"work of separation": {"bar": "missed, with an error in a change of 1.18 J/m², against a bar of 0.45 and 1.44 for predicting no change", "least_change_taken_as_resolved": "1.45 J/m²"}, "contact potential": {"bar": "missed, with an error in a change of 0.41 eV, against a bar of 0.30 and 0.82 for predicting no change", "least_change_taken_as_resolved": "0.45 eV"}}}, "warnings": ["Nothing tests how far the two crystals would react in time, or whether this interface could be grown. Other faces, endings or oxygen contents can give very different values."], "substrate": {"formula": "Ti2AlC", "space_group": "P6_3/mmc", "lattice_lengths_A": [3.052, 3.052, 13.682], "face": "(0001)", "cells_in_the_ending": 1, "outer_planes_before_relaxing": "Ti, C at 1.1 Å, Ti at 2.3 Å", "on_the_relaxed_bare_face": "each element's outermost atom lies at a depth of 0.0 Å for Ti, 1.1 Å for C and 4.6 Å for Al", "bare_work_function_eV": 4.82}, "film": {"formula": "ZrW2", "space_group": "Fd-3m", "lattice_lengths_A": [7.607, 7.607, 7.607], "face": "(111)", "cells_in_the_ending": 1, "outer_planes_before_relaxing": "W₃, Zr at 1.6 Å, W at 2.2 Å, Zr at 2.7 Å", "on_the_relaxed_bare_face": "each element's outermost atom lies at a depth of 0.0 Å for W and 1.5 Å for Zr", "note": "The lattice lengths are the unstrained crystal's, and the bare levels the strained film's.", "bare_work_function_eV": 5.13}, "fit": "1 cell of ZrW₂(111) on 3 of Ti₂AlC(0001), with [1-10] along [1-100], in 24.2 Å² and 42 atoms; the film is strained by −1.7% and −1.7% in the plane and +1.2% along its normal", "values": {"work_of_separation_J_per_m2": 5.88, "shortest_distance_across_A": 2.8, "contact_potential_eV": 0.31}, "standard_errors": {}, "definitions": {"work_of_separation_J_per_m2": "The energy to part the interface into two relaxed slabs, with the film still strained.", "shortest_distance_across_A": "The shortest distance between an atom of the substrate and one of the film.", "contact_potential_eV": "The film's work function less the substrate's, on the bare faces that join."}, "search": ["the learned potential PET-MAD, with D3's dispersion, relaxed 48 placings of 6 pairs of endings, and has a work of separation of 6.13 J/m² for this one", "Ti₂AlC ends, before relaxing and in one cell of its face, in Ti, C at 1.1 Å, Ti at 2.3 Å", "ZrW₂ ends, before relaxing and in one cell of its face, in W₃, Zr at 1.6 Å, W at 2.2 Å, Zr at 2.7 Å"], "other_endings": ["in the same DFT with Ti₂AlC ending in Al, Ti at 2.3 Å, which ranks 1.02 J/m² behind: contact potential +0.87 eV and work of separation 4.90 J/m², with a bare work function of 4.27 eV for Ti₂AlC and W–Al nearest across (its joined cell's furthest atom, of Al, moved 0.66 Å)", "in the same DFT with Ti₂AlC ending in Al, Ti at 2.3 Å and ZrW₂ ending in Zr, W at 0.5 Å, Zr at 1.1 Å, W₃ at 2.7 Å, which ranks 1.52 J/m² behind: contact potential −0.63 eV and work of separation 4.42 J/m², with a bare work function of 4.27 eV for Ti₂AlC, a bare work function of 3.64 eV for ZrW₂ and W–Al nearest across (its joined cell's furthest atom, of Al, moved 0.84 Å)"], "bonding": "shortest distance across 2.80 Å (W–Ti, the film's atom first); contacts within 1.17 times their covalent radii and 0.7 Å of both atoms' shortest: W–Ti 49.6 per nm² at 2.80–3.36 Å, Zr–Ti 4.1 per nm² at 3.67 Å", "structure": {"cell_A": [[0.0, 5.286, 0.0], [-4.578, -2.643, 0.0], [0.0, 0.0, 38.4]], "symbols": "Al Ti C Ti Al Ti C Ti Al Ti C Ti Al Ti C Ti Al Ti C Ti Al Ti C Ti Zr W Zr W W W Zr W Zr W W W Zr W Zr W W W", "substrate_atoms": 24, "positions_from_the_learned_potential_A": [[-3.05, 1.76, 6.65], [-1.52, 0.88, 8.88], [-3.05, -0.0, 10.04], [-3.05, 1.76, 11.19], [-1.53, 0.88, 13.44], [-3.05, 1.77, 15.7], [-3.05, -0.03, 16.82], [-1.52, 0.88, 17.93], [-4.57, -0.88, 6.65], [-3.05, 3.52, 8.88], [-4.58, 2.64, 10.04], [-4.58, -0.88, 11.19], [-3.05, -1.76, 13.44], [-4.56, -0.9, 15.7], [-4.56, 2.65, 16.82], [-3.05, 3.52, 18.24], [-1.52, 4.4, 6.65], [-4.58, 0.88, 8.88], [-1.52, 2.64, 10.04], [-1.52, 4.4, 11.19], [0.0, 3.52, 13.44], [-1.54, 4.4, 15.7], [-1.55, 2.65, 16.82], [-4.58, 0.88, 17.91], [-3.05, -1.76, 31.75], [-1.53, 0.88, 31.26], [-0.0, 3.53, 30.76], [-2.3, 2.21, 29.13], [-0.0, 0.89, 29.13], [-2.3, -0.44, 29.13], [-0.01, 3.53, 27.45], [-3.06, -1.76, 26.91], [-1.54, 0.88, 26.34], [-3.82, -0.44, 24.68], [-1.53, 3.53, 24.68], [-3.82, 2.21, 24.68], [-1.53, 0.88, 23.0], [-0.0, 3.53, 22.47], [-3.06, -1.76, 21.87], [-0.78, -0.44, 20.27], [-3.04, 0.89, 20.27], [-0.76, 2.19, 20.26]], "relaxed_positions_A": [[-3.05, 1.76, 6.65], [-1.52, 0.88, 8.88], [-3.05, -0.0, 10.04], [-3.05, 1.76, 11.19], [-1.53, 0.88, 13.44], [-3.05, 1.78, 15.71], [-3.05, -0.02, 16.84], [-1.53, 0.88, 17.97], [-4.57, -0.88, 6.65], [-3.05, 3.52, 8.88], [-4.58, 2.64, 10.04], [-4.58, -0.88, 11.19], [-3.05, -1.76, 13.44], [-4.56, -0.89, 15.71], [-4.57, 2.65, 16.83], [-3.05, 3.52, 18.27], [-1.52, 4.4, 6.65], [-4.58, 0.88, 8.88], [-1.52, 2.64, 10.04], [-1.52, 4.4, 11.19], [0.0, 3.52, 13.44], [-1.55, 4.4, 15.71], [-1.54, 2.65, 16.83], [-4.58, 0.88, 17.95], [-3.05, -1.76, 31.84], [-1.52, 0.88, 31.35], [0.01, 3.53, 30.84], [-2.29, 2.21, 29.22], [0.0, 0.89, 29.22], [-2.29, -0.44, 29.22], [-0.0, 3.53, 27.54], [-3.06, -1.76, 27.0], [-1.53, 0.89, 26.43], [-3.82, -0.44, 24.76], [-1.53, 3.53, 24.76], [-3.82, 2.21, 24.77], [-1.53, 0.88, 23.08], [-0.0, 3.53, 22.55], [-3.05, -1.76, 21.94], [-0.78, -0.43, 20.33], [-3.05, 0.9, 20.33], [-0.76, 2.19, 20.33]], "largest_force_eV_per_A": 0.018}, "run_times": ["structure search with the learned potential PET-MAD and D3 (42 atoms): 105 s on 16 vCPUs (Intel Xeon).", "r²SCAN+rVV10 relaxation of a slab in our DFT code, 7 runs (18 to 42 atoms): 45 to 143 s each on 16 vCPUs (AMD EPYC, Intel Xeon).", "r²SCAN+rVV10 single point of a slab in our DFT code, 7 runs (18 to 42 atoms): 17 to 116 s each on 16 vCPUs (AMD EPYC)."]}